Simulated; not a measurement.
{"formula": "Cs2RbLuCl6", "space_group": "Fm-3m", "property": "relaxed structure and formation energy", "method": {"name": "r²SCAN+rVV10", "program": "dft"}, "notes": ["A learned potential took the relaxation's first steps, and DFT finished it. No distortion of lower symmetry was looked for, except any that an order of spins or orbitals brings, so the crystal may be unstable against one.", "The hull is built from a list of measured and predicted phases of these elements, in the same method. Most of those were relaxed by a learned potential and then loosely by DFT, which in a few left the potential's cell as it was.", "The formation energy is relative to bcc Cs, bcc Rb, hcp Lu (ferromagnetic in r²SCAN+rVV10, unlike the real metal; the moments lower that metal by about 25 meV per Lu atom) and Cl₂ molecules.", "Our list of phases has no other structure of this formula, so none was compared.", "The relaxed crystal is itself among the listed phases, one from the Materials Project.", "The gap of a halide in r²SCAN+rVV10 is typically 25 to 35% too narrow, by our tests."], "values": {"formation_energy_eV_per_atom": -2.498, "energy_above_hull_meV_per_atom": 33, "cohesive_energy_eV_per_atom": 3.98, "band_gap_eV": 5.75, "gap_is_direct": true, "least_direct_gap_eV": 5.75, "density_g_per_cm3": 3.49, "volume_Å3_per_atom": 35.14, "magnetic_order": "none", "dimensions_of_bonding": 3, "is_polar": false, "nearest_neighbours_Å": {"Lu–Cl": 2.56, "Rb–Cl": 3.04, "Cs–Cl": 3.97}, "neighbours": {"Cs": "12 Cl at 3.97 Å [CsCl₁₂ cuboctahedron]", "Rb": "6 Cl at 3.04 Å [RbCl₆ octahedron]", "Lu": "6 Cl at 2.56 Å [LuCl₆ octahedron]", "Cl": "1 Lu at 2.56 Å, 1 Rb at 3.04 Å and 4 Cs at 3.97 Å"}, "lowest_mixture_of_other_formulas": [{"formula": "Cs3LuCl6", "space_group": "C2/c", "share_of_atoms": 0.667, "formation_energy_eV_per_atom": -2.544, "structure_is_by_analogy": true}, {"formula": "Rb3LuCl6", "space_group": "C2/c", "share_of_atoms": 0.333, "formation_energy_eV_per_atom": -2.504, "structure_is_from": "the Materials Project"}], "energy_above_that_mixture_meV_per_atom": 33}, "structure": {"cell": {"a": 11.202}, "sites": [["Cs", "8c", 0.25, 0.25, 0.25], ["Rb", "4a", 0, 0, 0], ["Lu", "4b", 0.5, 0.5, 0.5], ["Cl", "24e", 0.2713, 0, 0]], "relaxed_in": "r²SCAN+rVV10", "before_relaxation": {"source": "a calculated one from the Materials Project", "space_group": "Fm-3m", "cell": {"a": 11.467}, "sites": [["Cs", "8c", 0.25, 0.25, 0.25], ["Rb", "4a", 0, 0, 0], ["Lu", "4b", 0.5, 0.5, 0.5], ["Cl", "24e", 0.2746, 0, 0]]}}, "notes_on_the_results": {"notes": ["No moments survive from a start with parallel spins.", "The band gap is direct, at Γ."], "on_the_method": {"known_error": "On compounds with a large volume per atom in our tests, it missed measured formation enthalpies by 0.06 eV per atom and volumes by 1.7% on average. Its competing phases and elements may have used any of our builds. Put on one zero, their energies agreed within 0.13 meV per atom in nine of ten, but about one magnetic run in fifty ended in another state."}}, "run_times": {"relaxation_and_ground_state": ["r²SCAN+rVV10 single point (10 atoms, 3×3×3 k-mesh, spin-polarised): 9 s on 4 vCPUs (AMD EPYC).", "r²SCAN+rVV10 relaxation (10 atoms, 3×3×3 k-mesh, 5 steps): 12 s on 4 vCPUs (AMD EPYC).", "r²SCAN+rVV10 relaxation (10 atoms, 5×5×5 k-mesh, 2 steps): 7 s on 16 vCPUs (AMD EPYC).", "r²SCAN+rVV10 single point with band energies, 2 runs (10 atoms, 3×3×3 k-mesh): 6 s (bands at 2 k-points) and 10 s (bands at 20 k-points) on 4 vCPUs (AMD EPYC).", "Together these used 4.3 vCPU-minutes."]}}